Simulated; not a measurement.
{"formula": "Ti4VTe8", "space_group": "R-3m", "property": "band gap", "method": {"name": "HSE06, without phonons or spin–orbit coupling", "program": "dft", "known_error": "In our tests HSE06 left no gap in two magnets that are measured to have one of about 1 eV or more."}, "notes": ["The calculation keeps the crystal's symmetry, so it could miss a gap that needs orbitals or charges to order, or atoms to pair.", "The remaining notes are on the crystal's structure and ground state.", "r²SCAN+rVV10 can give a metal moments that are too large, or that the real one lacks, and can choose the wrong order."], "caution": "Some of these results are doubtful; see the notes after them.", "structure": {"cell": {"a": 7.671, "c": 20.307}, "sites": [["Ti", "3a", 0, 0, 0], ["Ti", "9e", 0.5, 0, 0], ["V", "3b", 0, 0, 0.5], ["Te", "6c", 0, 0, 0.2509], ["Te", "18h", 0.1655, 0.8345, 0.0835]], "relaxed_in": "r²SCAN+rVV10", "starting_structure": "a calculated one from the Alexandria database"}, "values": {"band_gap_eV": 0.0}, "ground_state": {"method": "r²SCAN+rVV10", "program": "dft", "energy_above_hull_meV_per_atom": 61, "band_gap_eV": 0.0, "band_gap_with_spin_orbit_eV": 0.0, "magnetic_order": "ferrimagnetic"}, "notes_on_the_results": {"notes": ["Neither spin has a gap at the Fermi level in HSE06.", "HSE06's state is the lower of two that were found with the d or f orbitals filled differently, by 6 meV per atom."]}, "run_times": {"this_property": ["HSE06 single point with band energies (13 atoms, 4×4×4 k-mesh, bands at 7 k-points, spin-polarised): 2.8 min on 16 vCPUs (Intel Xeon).", "HSE06 single point with band energies (13 atoms, 4×4×4 k-mesh, bands at 7 k-points, spin-polarised): 3.9 min on 32 vCPUs (Intel Xeon).", "PBEsol+U single point, 8 runs (13 atoms, 2×2×2 k-mesh, spin-polarised): 11 to 72 s each on 4 vCPUs (Intel Xeon), summing to 4.1 min.", "PBEsol+U search for the lowest filling of the orbitals (13 atoms, 2×2×2 k-mesh, spin-polarised, light settings): 5.7 min on 4 vCPUs (Intel Xeon).", "Together these used 3.5 vCPU-hours."]}}